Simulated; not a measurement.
{"formula": "BiZrGe2O8", "space_group": "I-4m2", "property": "electric field gradients and quadrupole couplings", "method": {"name": "r²SCAN", "program": "dft", "known_error": "In our tests on 74 crystals, 83 quadrupole couplings of various elements lay typically 10% from the measured ones, and within 25% four times in five, though small ones can be far off."}, "notes": ["The gradients are for atoms at rest. Vzz is the tensor's principal value of largest size. A coupling is the size of eQVzz/h, for the isotope's tabulated quadrupole moment Q (Stone, IAEA, INDC(NDS)-0833, 2021, and for Bi arXiv:2503.19488). A site's number counts its element's sites in the structure's order. The gradients are calculated with harder PAW data than usual, which can change the gradients at elements other than Bi by about a tenth.", "Spin–orbit coupling is left out, which can move the gradients at and beside Bi. In our tests it moved some heavy elements' by next to nothing, and Bi's in Bi₂Se₃ by over half."], "caution": "Some of these results are doubtful; see the notes after them.", "structure": {"cell": {"a": 6.849, "c": 6.388}, "sites": [["Bi", "2a", 0, 0, 0], ["Zr", "2c", 0, 0.5, 0.25], ["Ge", "2b", 0, 0, 0.5], ["Ge", "2d", 0, 0.5, 0.75], ["O", "8i", 0.1921, 0, 0.6816], ["O", "8i", 0.3224, 0, 0.0533]], "relaxed_in": "r²SCAN", "starting_structure": "a calculated one from the Alexandria database"}, "values": {"sites": {"Bi": {"Vzz_1e21_V_per_m2": 10.5, "asymmetry": 0.0, "Vzz_axis": "along c", "isotope": "209Bi", "quadrupole_coupling_size_MHz": 107, "highest_NQR_line_MHz": 17.8}, "Zr": {"Vzz_1e21_V_per_m2": 2.69, "asymmetry": 0.0, "isotope": "91Zr", "quadrupole_coupling_size_MHz": 11.5, "highest_NQR_line_MHz": 3.44}, "Ge1": {"Vzz_1e21_V_per_m2": -4.32, "asymmetry": 0.0, "isotope": "73Ge", "quadrupole_coupling_size_MHz": 20.5, "highest_NQR_line_MHz": 3.41}, "Ge2": {"Vzz_1e21_V_per_m2": -9.6, "asymmetry": 0.0, "isotope": "73Ge", "quadrupole_coupling_size_MHz": 45.5, "highest_NQR_line_MHz": 7.58}, "O1": {"Vzz_1e21_V_per_m2": 8.38, "asymmetry": 0.72, "isotope": "17O", "quadrupole_coupling_size_MHz": 5.18, "highest_NQR_line_MHz": 1.44}, "O2": {"Vzz_1e21_V_per_m2": 9.46, "asymmetry": 0.97, "isotope": "17O", "quadrupole_coupling_size_MHz": 5.86, "highest_NQR_line_MHz": 1.56}}}, "ground_state": {"method": "r²SCAN", "program": "dft", "energy_above_hull_meV_per_atom": 93, "magnetic_order": "none"}, "notes_on_the_results": {"notes": ["By Löwdin's projections, Bi's p orbital along the axis of Vzz holds 0.49 electrons, and the two across it 0.51 each on average. These counts move charge from anions to cations, so they compare only between sites with like neighbours, and to about 0.03 electron. In our tests an imbalance of under 0.2 electron followed the gradient poorly.", "At Zr, Ge1, Ge2, O1 and O2, a coarser mesh of k-points may change the gradient by up to a quarter, or by 0.04 × 10²¹ V/m² where it is small.", "Where the asymmetry is near 1, Vzz's sign and axis say little.", "The remaining notes are on the crystal's structure and ground state.", "The ground state's Fermi level lies about 0.7 eV below a gap of about 3.0 eV, with 1 hole between them for every 12 atoms.", "By the formula's charges, its Bi has a partly filled s shell, so in the real crystal those ions may split into two valences and open a gap. In our tests BaBiO₃, SrBiO₃ and BiO₂ were metals with one Bi site, but had gaps in lower forms with two."]}, "run_times": {"this_property": ["r²SCAN single point with electric field gradients (12 atoms, 11×11×11 k-mesh, 800 eV cutoff): 30 s on 16 vCPUs (AMD EPYC).", "r²SCAN single point with electric field gradients (12 atoms, 576 k-points, 800 eV cutoff): 48 s on 4 vCPUs (AMD EPYC).", "r²SCAN single point (12 atoms, 576 k-points): 32 s on 4 vCPUs (AMD EPYC).", "Together these used 13 vCPU-minutes."]}}